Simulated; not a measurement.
{"formula": "TlPdInCl6", "space_group": "P312", "property": "relaxed structure and formation energy", "method": {"name": "r²SCAN+rVV10", "program": "our DFT code"}, "notes": ["A learned potential took the relaxation's first steps, and DFT finished it. No distortion of lower symmetry was looked for, except any that an order of spins or orbitals brings, so the crystal may be unstable against one.", "The values with spin–orbit coupling rest on a further run, with no atom moved and the spins started along c. All the others leave it out. In our tests on six compounds, our DFT code and VASP differed by 0.01 eV per atom on average in the coupling's effect on the formation energy.", "The hull is built from a list of measured and predicted phases of these elements, in the same method. Most of those were relaxed by a learned potential and then loosely by DFT, which in a few left the potential's cell as it was.", "In our tests the cohesive energies of 22 transition metals missed by 0.4 eV per atom on average, and a compound carries its elements' errors in proportion.", "Without spin–orbit coupling, which lowers free atoms of Tl, Pb, Bi and Po, the cohesive energy is too high.", "Our list of phases has no other structure of this formula, so none was compared.", "Its gap is called direct or indirect in the zone of the magnetic cell, which is twice as large as the crystal's primitive cell and folds its bands.", "Without a U, the gap in r²SCAN+rVV10 of a compound with moments on an open d shell can be several times too narrow.", "r²SCAN+rVV10 can choose the wrong magnetic order, or give one to a crystal that really has none."], "values": {"formation_energy_eV_per_atom": -1.125, "energy_above_hull_meV_per_atom": 49, "cohesive_energy_eV_per_atom": 3.05, "band_gap_eV": 1.31, "gap_is_direct": false, "least_direct_gap_eV": 1.39, "density_g_per_cm3": 4.15, "volume_Å3_per_atom": 28.38, "magnetic_order": "antiferromagnetic", "kind_of_order_is_decided_in_this_method": true, "net_moment_μB_per_formula_unit": 0.0, "formation_energy_with_spin_orbit_eV_per_atom": -1.103, "band_gap_with_spin_orbit_eV": 1.29, "dimensions_of_bonding": 3, "is_polar": false, "nearest_neighbours_Å": {"Pd–Cl": 2.52, "In–Cl": 2.53, "Tl–Cl": 3.14}, "neighbours": {"Tl": "6 Cl at 3.14 Å [TlCl₆ octahedron, angles 82 to 98°]", "Pd": "6 Cl at 2.52 Å [PdCl₆ octahedron, angles 84 to 96°]", "In": "6 Cl at 2.53 Å [InCl₆ octahedron, angles 84 to 96°]", "Cl": "1 Pd at 2.52 Å, 1 In at 2.53 Å (Pd–Cl–In 96°) and 1 Tl at 3.14 Å"}, "shortest_distances_of_other_pairs_Å": {"Pd–In": 3.76}, "lowest_mixture_of_other_formulas": [{"formula": "TlPdCl3", "space_group": "Pm-3m", "share_of_atoms": 0.556, "formation_energy_eV_per_atom": -0.945, "structure_is_from": "our own calculations"}, {"formula": "InCl3", "space_group": "C2/m", "share_of_atoms": 0.444, "formation_energy_eV_per_atom": -1.461, "structure_is_by_analogy": true}], "energy_above_that_mixture_meV_per_atom": 49}, "structure": {"cell": {"a": 6.508, "c": 6.962}, "sites": [["Tl", "1a", 0, 0, 0], ["Pd", "1d", "1/3", "2/3", 0.5], ["In", "1f", "2/3", "1/3", 0.5], ["Cl", "6l", 0.0014, 0.3665, 0.707]], "relaxed_in": "r²SCAN+rVV10", "before_relaxation": {"source": "a calculated one from the Alexandria database", "space_group": "P312", "cell": {"a": 6.634, "c": 7.119}, "sites": [["Tl", "1a", 0, 0, 0], ["Pd", "1d", "1/3", "2/3", 0.5], ["In", "1f", "2/3", "1/3", 0.5], ["Cl", "6l", 0.0021, 0.3696, 0.7032]]}}, "notes_on_the_results": {"notes": ["Through its 6 Cl, Tl shares corners with 6 Pd and 6 In. Through its 6 Cl, Pd shares edges with 3 In, and corners with 6 Tl. Through its 6 Cl, In shares edges with 3 Pd, and corners with 6 Tl.", "The formation energy is relative to hcp Tl, fcc Pd (ferromagnetic in r²SCAN+rVV10, unlike the real metal; the moments lower that metal by about 10 meV per Pd atom), fcc In and Cl₂ molecules."], "on_the_method": {"known_error": "On compounds with a large volume per atom in our tests, it missed measured formation enthalpies by 0.06 eV per atom and volumes by 1.7% on average. Its competing phases and elements may have used any of our builds. Put on one zero, their energies agreed within 0.13 meV per atom in nine of ten, but about one magnetic run in fifty ended in another state."}}, "run_times": {"relaxation_and_ground_state": ["The learned potential PET-MAD, first guess at the structure, which DFT may not use (9 atoms): 10 s on 4 vCPUs (Intel Xeon).", "Our DFT code, r²SCAN+rVV10 single point, 4 runs: from 9 s (9 atoms, 4×4×4 k-mesh, light settings) to 28 s (18 atoms, 32 k-points, spin-polarised, light settings) on 4 vCPUs (Intel Xeon), summing to 79 s.", "Our DFT code, r²SCAN+rVV10 single point, 2 runs (18 atoms, 32 k-points, spin-polarised, light settings): 10 to 22 s each on 16 vCPUs (Intel Xeon).", "Our DFT code, r²SCAN+rVV10 relaxation, 3 runs (spin-polarised): from 12 s (9 atoms, 192 k-points, 2 steps) to 42 s (18 atoms, 96 k-points, 2 steps) on 16 vCPUs (Intel Xeon), summing to 74 s.", "Our DFT code, r²SCAN+rVV10 single point with band energies, 4 runs (18 atoms, spin-polarised): from 15 s (12 k-points, bands at 14 k-points) to 78 s (96 k-points, bands at 69 k-points) on 16 vCPUs (Intel Xeon), summing to 3.6 min.", "Our DFT code, r²SCAN+rVV10+SOC single point with band energies (18 atoms, 12 k-points, bands at 14 k-points): 42 s on 16 vCPUs (Intel Xeon).", "Together these used 1.7 vCPU-hours."]}}